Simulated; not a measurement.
{"formula": "LaNi4Pt", "space_group": "Cmmm", "property": "electric field gradients and quadrupole couplings", "method": {"name": "r²SCAN", "program": "our DFT code", "known_error": "These runs use our DFT code's usual PAW data, as the ground state did."}, "notes": ["The gradients are for atoms at rest. Vzz is the tensor's principal value of largest size. A coupling is the size of eQVzz/h, for the isotope's tabulated quadrupole moment Q (Stone, IAEA, INDC(NDS)-0833, 2021). A site's number counts its element's sites in the structure's order.", "Spin–orbit coupling is left out, which can move the gradients at and beside Pt. In our tests it moved some heavy elements' by next to nothing, and Bi's in Bi₂Se₃ by over half.", "We haven't compared a gradient at Pt with measurement, so the known error doesn't cover it.", "The gradients are those of the magnetic state, whose order, uneven filling of the orbitals or slight distortion can give a site a gradient or an asymmetry that the structure's symmetry forbids. Where it makes a site's atoms differ, the largest is given. An NQR line leaves out the hyperfine field of that order, which would split it.", "The remaining notes are on the crystal's structure and ground state.", "r²SCAN can give a metal moments that are too large, or that the real one lacks, and can choose the wrong order."], "caution": "Some of these results are doubtful; see the notes after them.", "values": {"sites": {"La": {"Vzz_1e21_V_per_m2": 7.3, "asymmetry": 0.6, "isotope": "139La", "quadrupole_coupling_size_MHz": 36.4, "highest_NQR_line_MHz": 7.5}, "Ni1": {"Vzz_1e21_V_per_m2": 1.79, "asymmetry": 0.75, "isotope": "61Ni", "quadrupole_coupling_size_MHz": 7.01, "highest_NQR_line_MHz": 3.82}, "Ni2": {"Vzz_1e21_V_per_m2": -1.09, "asymmetry": 0.38, "isotope": "61Ni", "quadrupole_coupling_size_MHz": 4.29, "highest_NQR_line_MHz": 2.19}, "Pt": {"Vzz_1e21_V_per_m2": -32.3, "asymmetry": 0.71, "Vzz_axis": "along b"}}}, "structure": {"cell": {"a": 4.904, "b": 9.097, "c": 4.004}, "sites": [["La", "2a", 0, 0, 0], ["Ni", "4f", 0.25, 0.25, 0.5], ["Ni", "4i", 0, 0.3163, 0], ["Pt", "2c", 0.5, 0, 0.5]], "relaxed_in": "r²SCAN", "starting_structure": "a calculated one from the Materials Project"}, "ground_state": {"method": "r²SCAN", "program": "our DFT code", "energy_above_hull_meV_per_atom": 0, "magnetic_order": "ferromagnetic"}, "notes_on_the_results": {"notes": ["By Löwdin's projections in our DFT code, Pt's d orbitals hold 9.03 electrons, and dxy + dx²−y² − (dxz + dyz)/2 − dz² is +0.08, with z along the axis of Vzz. These counts move charge from anions to cations, so they compare only between sites with like neighbours, and to about 0.03 electron. A positive imbalance makes Vzz more positive, but uneven p orbitals, which aren't counted, often outweigh it.", "The gradient at Pt is what is left of large parts that cancel.", "The gradient at Ni1 and Ni2 is less sure than the known error says. In our repeats of gradients over 0.3 × 10²¹ V/m² that passed our other checks, our DFT code's and VASP's sizes differed by over a quarter at 17 of 48 sites of Ni, against 4% of the sites of most other elements.", "At La, Ni1 and Ni2, a coarser mesh of k-points may change the gradient by up to a quarter, or by 0.04 × 10²¹ V/m² where it is small."]}, "run_times": {"this_property": ["Our DFT code, r²SCAN single point with electric field gradients (6 atoms, 4,320 k-points, spin-polarised): 2.5 min on 16 vCPUs (Intel Xeon).", "Our DFT code, r²SCAN single point with electric field gradients on a coarser k-mesh as a check (6 atoms, 2,048 k-points, spin-polarised): 5.3 min on 4 vCPUs (Intel Xeon).", "Our DFT code, r²SCAN single point (6 atoms, 960 k-points, spin-polarised): 92 s on 4 vCPUs (AMD EPYC).", "Together these used 68 vCPU-minutes."]}}